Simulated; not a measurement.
{"film": "Ru", "face": "Ru(10-15)", "precursor": "Ru(EtCp)2", "co_reactants": ["H2"], "abbreviations": {"EtCpH": "1-ethylcyclopentadiene, C7H10", "EtCp": "ethylcyclopentadienyl, C7H9"}, "about": "A calculated cycle of thermal atomic layer deposition (ALD), in growth on one face of the film itself, so it says nothing of nucleation on another material. Its values are calculated, and use a measurement only where they say so. The precursor and the process may never have been tried, and volatility wasn't calculated. * marks an adsorbed species, (g) a gas and (s) a solid. Formulas show which atoms are joined, and no multiple bonds.", "caveat": "In rev-vdW-DF2's tests of this slab with Cl, CO and an adatom, a finer k-mesh than the energies' moved an energy of adsorption by up to 0.01 eV (0.6%), a wider cell (where the site was the same) by 0.01 eV (0.6%), and more held layers by 0.13 eV (7.0%), where the percentages are of those energies' mean size.", "series": ["Thermal ALD on Ru(10-15) with H2, in which the metal's precursor changes", "Thermal ALD on Ru(10-15) from Ru(EtCp)2, in which the co-reactant changes", "Thermal ALD from Ru(EtCp)2 and H2, in which the film or its face changes"], "conditions": "Ru(EtCp)2 at 10 Pa for 2 s, then H2 at 100 Pa for 10 s, each followed by 5 s in vacuum.", "method": {"slab": "The slab was cut from the crystal at rev-vdW-DF2's lattice (a = 2.711, c = 4.276 Å), and is 7.2 Å thick, with its lowest 50% of atoms held. It has narrow (0001) terraces, between steps of both close-packed sorts.", "dft": "Plane-wave PAW DFT in our DFT code. Each adsorbed fragment and each step was calculated alone on a slab about 11 to 14 Å wide. Learned potentials proposed poses and paths, and rev-vdW-DF2 gave the structures and the adsorbates' harmonic vibrations. r²SCAN+rVV10, optB88-vdW and RPBE are single points on those. optB88-vdW is close kin to rev-vdW-DF2, so their agreement shows little. RPBE has no dispersion, and can leave a molecule unbound on those structures, which acts as a false barrier to its landing, so its kinetics means little for bulky precursors.", "network": "The steps were listed by rule: the loss of each ligand, the scissions of small fragments, chosen transfers of H and of ligands, and the ways to volatile products. A step outside that list may be faster. A metal complex or silane that any of our cycles doses is taken only in the pose in which it lands, even where a step makes it on the face. Some have a form that is lower by 0.2 to about 2 eV, so such a step can be far too slow. A larger ligand breaks down only by the one or two routes that a rough search with the learned potential PET-MAD found easiest, and takes H in one order. That choice matters: for one Ru precursor, adding other cycles' carbon fragments cut the growth 7 to 600 times, and the precursor's own deposition thousands of times.", "rates": "Harmonic transition-state theory, on the adsorbates' own modes less a saddle's lowest, with those under 50 cm⁻¹ raised to that, and ideal gases with their full entropy. There's no tunnelling, and equivalent paths count once. Diffusion and a molecule's landing in its adsorbed state are assumed to have no barrier. An atom joins or leaves a solid, with no barrier, as a bare adatom. On a flat face a lone one usually lies well above the solid, so the last ligand may leave more easily at a real step or island. A metal atom can also do so with one of the face's O, as at a kink, and in a further run with one halogen. Either can give etching, which may or may not be real. Where DFT's layers of a compound film's own elements, or of Al or Zn, gather into islands, atoms also pass straight between those and the solids, which can speed etching as well as growth, though a step's values are a lone adatom's. Other atoms first have to leave theirs.", "simulation": "Our own mean-field rate equations, with 15 sites a nm² and nothing fitted to measurements, ran from the clean face for up to 100 cycles. Residues can go on building up for thousands, so even a growth that isn't marked as still changing may later fall, or stop. By-products never return, one with a metal, Si or B but no C or H leaves no faster than its vapour pressure in that functional allows (where it isn't also a reactant, and the calculated solids and 100 Pa of O2 can make it up; RPBE's is often many powers of ten above the others', and can give false etching), and the face keeps its structure. In a cycle, residues stay on top and block the face, and a solid that their chemical potentials favour is only noted. The precursor was also run by itself, on the steps that all its cycles on this face share, and once more with its metal's carbides, nitrides, oxides and phosphides free to grow and one atomic layer of the film within reach. Any carbon of its own can also become graphite, with no barrier, in a third such run, and in no other. In those three its own O, and its N except on a nitride, are crowded as its other fragments are. No other solid has a surface of its own, so the model can miss the growth of an oxide that ends a real window. The cycles ended sooner only where they repeated exactly, or were very slow to integrate. Any others are marked as still changing if their deposit varied by over 5% plus 0.005 atoms a nm² in the last 30, unless they swing. A swing's mean can depend on the time steps. Bare foreign adatoms that are under 1e-20 a site name no solid, unless the face also holds islands of them, or bare carbon chains.", "crowding": "A fragment's binding weakens as in DFT's layers of it, or of one with the same two or more atoms other than H, and steeply beyond the densest, which a small cell can make too sharp for a large ligand. Any other, and NH3, is raised by the layer's spreading pressure times its van der Waals footprint, and if it's volatile by at most its binding. Any attraction in DFT's layers is left out, unless single atoms gather into islands. A gas with a calculated vapour pressure counts as volatile above 1e-4 Pa, a sharp switch that can itself start or stop the growth. Only this cycle's own layers lend their curves, so another cycle on this face may crowd the same fragment differently. A molecule that may lie on top of the layer takes almost no room, so one that evaporates slowly can pile up past a layer. A metal complex's saddle is raised as its reactants are, and any other by the mean of its two sides. There are no hydrogen bonds between unlike species, so NH3 and H2O are hindered too much. In 5678 of our rev-vdW-DF2 calculations of a fragment or a saddle in a layer of another, made after this rule was chosen, the mean rise was 0.52 eV, and 0.80 eV by this rule, whose mean error was 0.50 eV (77% of the rises' mean size). 40% of those layers were of O, CO, Cl or F, and 75% on pure metals. A full layer can jam, since a step's products need their whole size in it, which can give a false lack of growth. Growth can be very sensitive to those sizes: making one residue 7% smaller cut one cycle's a hundredfold, and giving fragments that differ only in H their own sizes, in place of one, moved some onsets by over 200 K, in several functionals alike. The model also assumes that H crowds only H, that bare metal atoms crowd only each other, that a co-reactant's own O, N, halogen, Si, B, Al or Zn species crowd only each other (but for O beside a halide or oxide precursor), and that all the rest crowd each other. In DFT's layers those groups do crowd each other. The assumption stands in for a real layer's defects and for reactions on top of it, so the groups' amounts can add up to more than a real face holds. One further run has a single group. Where a layer was calculated in two cells, and its lone fragment binds more strongly in the wider one than in the narrower, that gain is left out, as is any smaller repulsion."}, "checks_against_measurements": ["This model missed our pass mark against published processes (70% of each outcome right, and temperatures within 50 K, better than guessing their median and 75% in order). So did an earlier version, whose cases guided its changes. It ran at its own doses, on flat faces, and is fitted to no case, but wasn't built blind to any. Growth counted, self-limited or not, at any temperature that the paper tried, unless one foreign solid stayed favoured. The figures are rev-vdW-DF2's. Its new cases are too few for a pass. Of 6 processes that grew the metal, it grew it in 3, but all of those are just old cases with one more dose. In 6 that grew an oxide or a nitride, it grew no metal, but nothing else either. For 7 precursors, its temperatures of decomposition were a mean 219 K from the published ones (42% of the absolute temperature; +162 K with its sign), or 120 K (23%; +40 K) if their carbon can become graphite, against 85 K for guessing their median. Many of the published ones are only upper bounds, and one is disputed. On the old cases, which are no test of the changes, it grew the metal in 19 of the 24 that did (RPBE in 4, and rev-vdW-DF2 in 2 if every adsorbate crowds every other), and wrongly in 3 of the 11 that didn't. It was off by 78 K (16%; +58 K) in 18 lowest reported temperatures of growth, against 47 K for guessing, and by 267 K (50%; +255 K) in 8 of decomposition, or 126 K (24%; +37 K) with graphite, against 86 K. Temperatures outside 50 to 650 °C count as those ends, and without graphite 9 of the 15 precursors didn't decompose below 650 °C. Most of the processes that grew the metal burn the ligands of Ru, Rh or Ir, and none confirms the model's growth from a chloride, or of a silicide or an aluminide.", "Against the tabulated enthalpies of 26 whole reactions of 12 precursors (halides, carbonyls and RuO₄), for each molecule of precursor, the mean absolute error was 1.57 eV (47% of the mean size) in rev-vdW-DF2, 1.59 (47%) in r²SCAN+rVV10, 1.94 (57%) in optB88-vdW and 1.76 (52%) in RPBE. Every one was too far uphill in every method, so the methods' spread doesn't show this error. VASP repeated three of them in all but RPBE, and was a further 0.05 to 0.36 eV uphill (2% to 13% of the error). In rev-vdW-DF2, 93 differences between them of over 0.3 eV (5.1 on average) were 15% off, and 95% had the right sign. So rev-vdW-DF2 missed our pass mark (0.5 eV and 15%). For 3 that burn two precursors' ligands, the mean absolute error was 5.53 eV (8.9% of the mean size) in rev-vdW-DF2, 4.46 (7.1%) in r²SCAN+rVV10, 5.67 (9.1%) in optB88-vdW and 4.88 (7.8%) in RPBE. So rev-vdW-DF2 missed our pass mark (the same).", "Against 15 barriers of small molecules on Ru, Rh, Ir and NiAl, derived from measurements (three are those of functionals that match molecular beams, one of them RPBE), the mean absolute error was 0.41 eV (46% of the mean size) in rev-vdW-DF2, 0.50 (55%) in r²SCAN+rVV10, 0.35 (39%) in optB88-vdW and 0.16 (18%) in RPBE. On average rev-vdW-DF2 put the 7 from the gas 0.56 eV (77%) too low, the 5 splittings on the surface 0.29 eV (31%) too low and the 3 recombinations 0.28 eV (22%) too high. In rev-vdW-DF2, 29 differences between them of over 0.2 eV (0.87 on average) were 58% off, and 86% had the right sign. So rev-vdW-DF2 missed our pass mark (0.2 eV and 25%, with differences under 50% off and 85% right in sign). RPBE met it. Trends between faces are barely tested. No measured case had a halogen, a precursor or a large ligand, or was on Mo or a silicide.", "Against 9 binding energies of H, O and small molecules on Ru, Rh and Ir, derived from measurements, the mean absolute error was 0.33 eV (29% of the mean size) in rev-vdW-DF2, 0.49 (43%) in r²SCAN+rVV10, 0.33 (29%) in optB88-vdW and 0.29 (25%) in RPBE. In rev-vdW-DF2, all of them were too strong. RPBE's error is mostly that of NH₃ and two alkanes, which it binds too weakly or not at all. In rev-vdW-DF2, 7 differences between them of over 0.2 eV (0.61 on average) were 25% off, and 100% had the right sign. So rev-vdW-DF2 missed our pass mark (0.2 eV and 25%, with differences under 50% off and 85% right in sign). Trends between faces are barely tested. No measured case had a halogen, a precursor or a large ligand, or was on Mo or a compound."], "this_network": {"fragments": 43, "steps": {"with a saddle": 55, "with no saddle on their lowest proposed path": 1}, "layers": 7}, "how_steps_are_given": "Each functional's list is the reaction energy and the barrier (electronic, in eV), and log10 of the rate constant per second at 200, 300 and 400 °C. All are for the bare face, and count from reactants that lie apart, so crowding changes them. A rate is the constant times each reactant's coverage, and a landing's is for one site at its dose's pressure. The bonds and the prefactor are rev-vdW-DF2's, and the prefactor goes with the electronic barrier at 300 °C. The lists of fastest steps rank only scissions, chosen transfers and desorption, and not additions or most other reverse steps, which may be faster.", "cycle": {"simulation": "rev-vdW-DF2's at 400 °C", "outcome": "no growth of Ru, with solid C favoured", "route": "A closed route for one unit of film, which doesn't run at any useful rate. It's pieced together from the commonest steps in any of that simulation's cycles, with a preference for taking up a co-reactant and for ordinary by-products.", "net": {"reaction": "Ru(EtCp)2(g) + 5 H2(g) → Ru(s) + 7 C2H4(g)", "electronic energy, and free energy at 200, 300 and 400 °C with each gas at 1 bar, in eV": {"rev-vdW-DF2": [2.36, 1.04, 0.67, 0.32], "r²SCAN+rVV10": [2.46, 1.15, 0.77, 0.42], "optB88-vdW": [2.1, 0.78, 0.4, 0.05], "RPBE": [0.99, -0.33, -0.71, -1.06]}, "agreement": "The functionals disagree on the sign at 300 °C, where they differ by up to 1.48 eV, or 232% of its mean size.", "by_other_methods": {"about": "Enthalpy at 298 K, partly from measurement. The gases and the solid's free atoms are in each method, in Gaussians, with rev-vdW-DF2's vibrations. The atoms condense by their elements' measured enthalpies of sublimation (CRC Handbook, 2000), and a compound forms from its elements in rev-vdW-DF2. It has no spin–orbit coupling, whose lowering of a heavy atom would put deposition further downhill. No rate or simulation uses it. Against the tabulated enthalpies of 12 reductions of gaseous halides and oxides by H₂, the mean absolute error was 0.46 eV (20% of the mean size) in ωB97M-V, 0.55 (23%) in ωB97M(2) and 0.35 (15%) in CCSD(T). So ωB97M-V missed our pass mark (0.5 eV and 15%). On the 26 reactions by which the slabs' methods were checked, the mean absolute error was 0.72 eV (21% of the mean size) in ωB97M-V, 0.85 (25%) in ωB97M(2) and 0.32 (9.4%) in CCSD(T). On the 3 that burn ligands, the mean absolute error was 1.68 eV (2.7% of the mean size) in ωB97M-V, 1.68 (2.7%) in ωB97M(2) and 0.32 (2.1%) in CCSD(T) (on the 1 that gave a value). No scored case had Rh or Ir.", "enthalpy_at_25_°C_eV": {"CCSD(T)": 2.69, "ωB97M-V": 2.38, "ωB97M(2)": 3.26}}}, "doses": [{"dose": "Ru(EtCp)2", "sum": "Ru(EtCp)2(g) → Ru(s) + 2 CCHCHCC* + 7 H2(g) + 2 C2*", "steps": [{"step": "Ru(EtCp)2(g) → Ru(EtCp)2*", "rev-vdW-DF2": [-3.07, 0.0, 3.7, 3.6, 3.6], "r²SCAN+rVV10": [-3.64, 0.0, 3.7, 3.6, 3.6], "optB88-vdW": [-2.86, 0.0, 3.7, 3.6, 3.6], "RPBE": [0.29, 0.29, -2.3, -2.0, -1.7]}, {"step": "Ru(EtCp)2* → Ru(EtCp)* + (EtCp)*", "rev-vdW-DF2": [-2.4, 0.05, 11.9, 12.0, 12.1], "r²SCAN+rVV10": [-2.47, 0.08, 11.6, 11.8, 11.9], "optB88-vdW": [-2.44, 0.0, 12.5, 12.5, 12.5], "RPBE": [-2.67, 0.0, 12.5, 12.5, 12.5], "bonds_at_the_saddle": "Ru–C 2.56 Å", "log10_prefactor": 12.5}, {"step": "Ru(EtCp)* → Ru(cyclo[C(CH2CH3)CCHCHCH])* + H*", "rev-vdW-DF2": [0.14, 1.07, 3.3, 5.1, 6.4], "r²SCAN+rVV10": [0.1, 1.12, 2.7, 4.6, 6.0], "optB88-vdW": [0.19, 1.11, 2.8, 4.7, 6.0], "RPBE": [0.36, 0.91, 4.9, 6.5, 7.5], "bonds_at_the_saddle": "C–H 1.54 Å", "log10_prefactor": 14.5}, {"step": "Ru(cyclo[C(CH2CH3)CCHCHCH])* → Ru* + cyclo[C(CH2CH3)CCHCHCH]*", "note": "Its lowest proposed path only rose, with no saddle, so the barrier is a lower bound for that path.", "rev-vdW-DF2": [0.02, 0.75, 5.2, 6.6, 7.6], "r²SCAN+rVV10": [-0.03, 0.88, 3.9, 5.5, 6.6], "optB88-vdW": [0.11, 0.69, 5.8, 7.1, 8.0], "RPBE": [0.3, 0.53, 7.5, 8.5, 9.2], "log10_prefactor": 13.2}, {"step": "(EtCp)* → cyclo[C(CH2CH3)CCHCHCH]* + H*", "rev-vdW-DF2": [-0.24, 0.51, 9.3, 10.0, 10.4], "r²SCAN+rVV10": [-0.42, 0.42, 10.2, 10.7, 11.1], "optB88-vdW": [-0.11, 0.64, 7.9, 8.8, 9.5], "RPBE": [0.28, 0.92, 4.9, 6.3, 7.4], "bonds_at_the_saddle": "C–H 1.52 Å", "log10_prefactor": 14.4}, {"step": "cyclo[C(CH2CH3)CCHCHCH]* → cyclo[C(CHCH3)CCHCHCH]* + H*", "times": "2", "rev-vdW-DF2": [-0.33, 0.44, 9.3, 9.9, 10.4], "r²SCAN+rVV10": [-0.35, 0.49, 8.8, 9.5, 10.0], "optB88-vdW": [-0.29, 0.51, 8.5, 9.2, 9.8], "RPBE": [-0.22, 0.52, 8.4, 9.2, 9.8], "bonds_at_the_saddle": "C–H 1.55 Å", "log10_prefactor": 13.8}, {"step": "cyclo[C(CHCH3)CCHCHCH]* → cyclo[C(CHCH2)CCHCHCH]* + H*", "times": "2", "rev-vdW-DF2": [-0.62, 0.35, 9.3, 9.9, 10.3], "r²SCAN+rVV10": [-0.75, 0.33, 9.5, 10.1, 10.4], "optB88-vdW": [-0.54, 0.41, 8.7, 9.4, 9.9], "RPBE": [-0.53, 0.4, 8.8, 9.5, 9.9], "bonds_at_the_saddle": "C–H 1.18 Å", "log10_prefactor": 13.0}, {"step": "cyclo[C(CHCH2)CCHCHCH]* → cyclo[C(CHCH2)CCCHCH]* + H*", "times": "2", "rev-vdW-DF2": [0.04, 0.75, 6.5, 7.7, 8.6], "r²SCAN+rVV10": [0.08, 0.85, 5.5, 6.9, 7.8], "optB88-vdW": [-0.01, 0.73, 6.7, 7.9, 8.7], "RPBE": [-0.18, 0.58, 8.4, 9.2, 9.9], "bonds_at_the_saddle": "C–H 1.58 Å", "log10_prefactor": 14.3}, {"step": "cyclo[C(CHCH2)CCCHCH]* → cyclo[C(CHCH)CCCHCH]* + H*", "times": "2", "rev-vdW-DF2": [-0.21, 0.55, 8.3, 9.0, 9.6], "r²SCAN+rVV10": [-0.33, 0.56, 8.2, 9.0, 9.5], "optB88-vdW": [-0.04, 0.69, 6.8, 7.8, 8.5], "RPBE": [0.18, 1.0, 3.5, 5.1, 6.2], "bonds_at_the_saddle": "C–H 1.61 Å", "log10_prefactor": 13.9}, {"step": "cyclo[C(CHCH)CCCHCH]* → cyclo[C(CHC)CCCHCH]* + H*", "times": "2", "rev-vdW-DF2": [-0.24, 0.52, 8.7, 9.5, 10.1], "r²SCAN+rVV10": [-0.21, 0.54, 8.5, 9.4, 10.0], "optB88-vdW": [-0.22, 0.57, 8.2, 9.1, 9.7], "RPBE": [-0.32, 0.53, 8.6, 9.4, 10.0], "bonds_at_the_saddle": "C–H 1.69 Å", "log10_prefactor": 14.1}, {"step": "cyclo[C(CHC)CCCHCH]* → cyclo[CCCCHCH]* + CHC*", "times": "2", "rev-vdW-DF2": [0.1, 1.14, 1.8, 3.8, 5.2], "r²SCAN+rVV10": [0.02, 1.21, 1.1, 3.2, 4.7], "optB88-vdW": [0.14, 1.17, 1.5, 3.6, 5.0], "RPBE": [0.03, 1.13, 1.9, 3.9, 5.3], "bonds_at_the_saddle": "C–C 2.04 Å", "log10_prefactor": 13.8}, {"step": "cyclo[CCCCHCH]* → CCHCHCC*", "times": "2", "rev-vdW-DF2": [-1.17, 0.18, 11.5, 11.8, 12.0], "r²SCAN+rVV10": [-1.26, 0.2, 11.3, 11.7, 11.9], "optB88-vdW": [-1.15, 0.18, 11.6, 11.9, 12.1], "RPBE": [-1.08, 0.19, 11.5, 11.8, 12.0], "bonds_at_the_saddle": "C–C 1.91 Å", "log10_prefactor": 13.4}, {"step": "CHC* → C2* + H*", "times": "2", "rev-vdW-DF2": [-0.01, 0.74, 6.6, 7.8, 8.7], "r²SCAN+rVV10": [-0.11, 0.7, 7.0, 8.1, 8.9], "optB88-vdW": [0.04, 0.81, 5.8, 7.1, 8.1], "RPBE": [0.05, 0.81, 5.8, 7.1, 8.1], "bonds_at_the_saddle": "C–H 1.53 Å", "log10_prefactor": 14.3}, {"step": "2 H* → H2*, with no saddle by assumption", "times": "7", "note": "Many starts of H2* fell apart as they relaxed on the learned potential PET-MAD, so the simulation lets it split and rejoin with no saddle, beside any path that has one. DFT didn't test that.", "reaction_energy_eV": {"rev-vdW-DF2": 0.68, "r²SCAN+rVV10": 0.75, "optB88-vdW": 0.67, "RPBE": 0.64}}, {"step": "H2* → H2(g)", "times": "7", "rev-vdW-DF2": [0.61, 0.61, 7.9, 9.0, 9.7], "r²SCAN+rVV10": [0.76, 0.76, 6.3, 7.6, 8.5], "optB88-vdW": [0.55, 0.55, 8.5, 9.5, 10.1], "RPBE": [0.41, 0.41, 10.0, 10.7, 11.1], "log10_prefactor": 14.3}, {"step": "Ru* → Ru(s)", "reaction_energy_eV": {"rev-vdW-DF2": -0.42, "r²SCAN+rVV10": -0.42, "optB88-vdW": -0.39, "RPBE": -0.36}}]}, {"dose": "H2", "sum": "2 CCHCHCC* + 12 H2(g) + 2 C2* → 7 C2H4(g)", "steps": [{"step": "CCHCHCC* → CHCHC* + C2*", "times": "2", "rev-vdW-DF2": [-0.22, 0.94, 3.6, 5.3, 6.6], "r²SCAN+rVV10": [-0.36, 0.95, 3.5, 5.2, 6.5], "optB88-vdW": [-0.21, 0.94, 3.6, 5.3, 6.5], "RPBE": [-0.25, 0.97, 3.4, 5.1, 6.4], "bonds_at_the_saddle": "C–C 2.01 Å", "log10_prefactor": 13.6}, {"step": "CHCHC* → CHC* + CH*", "times": "2", "rev-vdW-DF2": [-0.38, 1.29, 0.1, 2.4, 4.0], "r²SCAN+rVV10": [-0.46, 1.35, -0.6, 1.8, 3.5], "optB88-vdW": [-0.26, 1.34, -0.5, 1.9, 3.6], "RPBE": [-0.27, 1.31, -0.1, 2.2, 3.8], "bonds_at_the_saddle": "C–C 1.75 Å", "log10_prefactor": 13.7}, {"step": "H2(g) → H2*", "times": "12", "rev-vdW-DF2": [-0.61, 0.0, 5.8, 5.7, 5.7], "r²SCAN+rVV10": [-0.76, 0.0, 5.8, 5.7, 5.7], "optB88-vdW": [-0.55, 0.0, 5.8, 5.7, 5.7], "RPBE": [-0.41, 0.0, 5.8, 5.7, 5.7]}, {"step": "H2* → 2 H*, with no saddle by assumption", "times": "12", "note": "Many starts of H2* fell apart as they relaxed on the learned potential PET-MAD, so the simulation lets it split and rejoin with no saddle, beside any path that has one. DFT didn't test that.", "reaction_energy_eV": {"rev-vdW-DF2": -0.68, "r²SCAN+rVV10": -0.75, "optB88-vdW": -0.67, "RPBE": -0.64}}, {"step": "CH* → C* + H*", "rev-vdW-DF2": [-0.01, 0.87, 5.1, 6.5, 7.5], "r²SCAN+rVV10": [-0.07, 0.88, 5.0, 6.5, 7.5], "optB88-vdW": [0.03, 0.93, 4.4, 6.0, 7.1], "RPBE": [0.01, 0.92, 4.6, 6.1, 7.2], "bonds_at_the_saddle": "C–H 1.57 Å", "log10_prefactor": 14.2}, {"step": "C2* + H* → CHC*", "times": "4", "rev-vdW-DF2": [0.01, 0.75, 5.2, 6.5, 7.5], "r²SCAN+rVV10": [0.11, 0.81, 4.5, 6.0, 7.1], "optB88-vdW": [-0.04, 0.78, 4.9, 6.3, 7.3], "RPBE": [-0.05, 0.76, 5.0, 6.4, 7.5], "bonds_at_the_saddle": "C–H 1.53 Å", "log10_prefactor": 13.1}, {"step": "CH* + C* → CHC*", "rev-vdW-DF2": [-0.14, 1.19, 0.0, 2.3, 3.8], "r²SCAN+rVV10": [-0.06, 1.27, -0.9, 1.5, 3.2], "optB88-vdW": [-0.26, 1.07, 1.3, 3.3, 4.7], "RPBE": [-0.22, 1.11, 0.9, 3.0, 4.4], "bonds_at_the_saddle": "C–C 2.31 Å", "log10_prefactor": 12.7}, {"step": "CHC* + H* → C2H2*", "times": "7", "rev-vdW-DF2": [0.53, 0.68, 5.9, 7.1, 8.0], "r²SCAN+rVV10": [0.57, 0.72, 5.4, 6.8, 7.7], "optB88-vdW": [0.54, 0.7, 5.6, 6.9, 7.8], "RPBE": [0.55, 0.7, 5.6, 6.9, 7.9], "bonds_at_the_saddle": "C–H 1.55 Å", "log10_prefactor": 13.1}, {"step": "C2H2* + H* → CH2CH*", "times": "7", "rev-vdW-DF2": [0.61, 0.93, 2.5, 4.3, 5.6], "r²SCAN+rVV10": [0.67, 1.04, 1.4, 3.4, 4.8], "optB88-vdW": [0.6, 0.9, 2.8, 4.6, 5.8], "RPBE": [0.6, 0.93, 2.5, 4.3, 5.6], "bonds_at_the_saddle": "C–H 1.41 Å", "log10_prefactor": 12.5}, {"step": "CH2CH* + H* → C2H4*", "times": "7", "rev-vdW-DF2": [0.07, 0.59, 6.1, 7.4, 8.4], "r²SCAN+rVV10": [0.17, 0.7, 4.9, 6.4, 7.5], "optB88-vdW": [-0.12, 0.42, 7.8, 8.9, 9.6], "RPBE": [-0.31, 0.23, 9.8, 10.5, 11.0], "bonds_at_the_saddle": "C–H 1.68 Å", "log10_prefactor": 12.6}, {"step": "C2H4* → C2H4(g)", "times": "7", "rev-vdW-DF2": [1.78, 1.78, -2.2, 1.0, 3.3], "r²SCAN+rVV10": [2.03, 2.03, -4.8, -1.2, 1.4], "optB88-vdW": [1.71, 1.71, -1.4, 1.7, 3.8], "RPBE": [1.1, 1.1, 5.1, 7.0, 8.4], "log10_prefactor": 16.7}]}]}, "competing_reactions": {"fastest_steps_of_each_reactant_and_ligand": {"Ru(EtCp)2*": [{"step": "Ru(EtCp)2* → Ru(EtCp)* + (EtCp)*", "values": "as above"}, {"step": "Ru(EtCp)2* → Ru(cyclo[C(CH2CH3)CCHCHCH])(EtCp)* + H*", "rev-vdW-DF2": [-2.31, 0.56, 6.9, 7.9, 8.6], "r²SCAN+rVV10": [-2.35, 0.62, 6.3, 7.4, 8.2], "optB88-vdW": [-2.32, 0.45, 8.1, 8.9, 9.4], "RPBE": [-2.36, 0.01, 12.7, 12.7, 12.7], "bonds_at_the_saddle": "C–H 1.42 Å", "log10_prefactor": 12.8}, {"step": "Ru(EtCp)2* + H* → Ru(EtCp)* + EtCpH*", "note": "Its top is the highest of several saddles.", "rev-vdW-DF2": [-2.0, 1.12, -0.7, 1.5, 3.1], "r²SCAN+rVV10": [-2.05, 1.33, -3.0, -0.4, 1.5], "optB88-vdW": [-2.13, 1.05, 0.1, 2.1, 3.6], "RPBE": [-2.37, 0.99, 0.7, 2.7, 4.1], "bonds_at_the_saddle": "Ru–C 2.19 Å, C–H 1.40 Å", "log10_prefactor": 11.4}, {"step": "Ru(EtCp)2* → Ru(EtCp)2(g)", "rev-vdW-DF2": [3.07, 3.07, -16.8, -10.9, -6.7], "r²SCAN+rVV10": [3.64, 3.64, -22.9, -15.9, -11.0], "optB88-vdW": [2.86, 2.86, -14.6, -9.0, -5.1], "RPBE": [-0.29, 0.0, 13.0, 13.1, 13.1], "log10_prefactor": 16.1}], "H2*": [{"step": "H2* → 2 H*, with no saddle by assumption", "values": "as above"}, {"step": "H2* → 2 H*", "rev-vdW-DF2": [-0.68, 0.11, 12.3, 12.5, 12.6], "r²SCAN+rVV10": [-0.75, 0.07, 12.7, 12.8, 12.8], "optB88-vdW": [-0.67, 0.12, 12.1, 12.3, 12.4], "RPBE": [-0.64, 0.13, 12.1, 12.2, 12.4], "bonds_at_the_saddle": "H–H 1.23 Å", "log10_prefactor": 13.4}, {"step": "H2* → H2(g)", "values": "as above"}], "(EtCp)*": [{"step": "(EtCp)* → cyclo[C(CH2CH3)CCHCHCH]* + H*", "values": "as above"}]}, "the_precursor_alone": {"about": "One dose and purge of the precursor on the clean face at 400 °C, in rev-vdW-DF2's simulation.", "gases_given_off_less_taken_up_per_nm2": {"H2(g)": 9.8, "Ru(EtCp)2(g)": -1.4}, "left_on_each_nm2": {"C2*": 3.8, "CCHCHCC*": 2.2, "CHCHC*": 0.061}, "one_of_its_routes": "Ru(EtCp)2(g) → Ru(s) + 2 CCHCHCC* + 7 H2(g) + 2 C2*", "steps": [{"step": "Ru(EtCp)2(g) → Ru(EtCp)2*", "values": "as above"}, {"step": "Ru(EtCp)2* → Ru(EtCp)* + (EtCp)*", "values": "as above"}, {"step": "Ru(EtCp)* → Ru(cyclo[C(CH2CH3)CCHCHCH])* + H*", "values": "as above"}, {"step": "Ru(cyclo[C(CH2CH3)CCHCHCH])* → Ru* + cyclo[C(CH2CH3)CCHCHCH]*", "values": "as above"}, {"step": "(EtCp)* → cyclo[C(CH2CH3)CCHCHCH]* + H*", "values": "as above"}, {"step": "cyclo[C(CH2CH3)CCHCHCH]* → cyclo[C(CHCH3)CCHCHCH]* + H*", "times": "2", "values": "as above"}, {"step": "cyclo[C(CHCH3)CCHCHCH]* → cyclo[C(CHCH2)CCHCHCH]* + H*", "times": "2", "values": "as above"}, {"step": "cyclo[C(CHCH2)CCHCHCH]* → cyclo[C(CHCH2)CCCHCH]* + H*", "times": "2", "values": "as above"}, {"step": "cyclo[C(CHCH2)CCCHCH]* → cyclo[C(CHCH)CCCHCH]* + H*", "times": "2", "values": "as above"}, {"step": "cyclo[C(CHCH)CCCHCH]* → cyclo[C(CHC)CCCHCH]* + H*", "times": "2", "values": "as above"}, {"step": "cyclo[C(CHC)CCCHCH]* → cyclo[CCCCHCH]* + CHC*", "times": "2", "values": "as above"}, {"step": "cyclo[CCCCHCH]* → CCHCHCC*", "times": "2", "values": "as above"}, {"step": "CHC* → C2* + H*", "times": "2", "values": "as above"}, {"step": "2 H* → H2*, with no saddle by assumption", "times": "7", "values": "as above"}, {"step": "H2* → H2(g)", "times": "7", "values": "as above"}, {"step": "Ru* → Ru(s)", "values": "as above"}]}, "by_thermodynamics": {"about": "Each reactant's most favourable overall reaction by itself or with the film, whatever its rate, among the calculated solids and this network's gases, by rev-vdW-DF2's free energy at 300 °C.", "Ru(EtCp)2": {"reaction": "Ru(EtCp)2(g) → Ru(s) + 19/2 C(s) + 9/2 CH4(g)", "electronic energy, and free energy at 200, 300 and 400 °C with each gas at 1 bar, in eV": {"rev-vdW-DF2": [-4.77, -7.06, -7.48, -7.89], "r²SCAN+rVV10": [-4.83, -7.13, -7.55, -7.95], "optB88-vdW": [-4.96, -7.26, -7.68, -8.08], "RPBE": [-3.83, -6.12, -6.54, -6.95]}, "agreement": "The functionals agree on the sign at 300 °C, where they differ by up to 1.14 eV, or 16% of its mean size."}, "H2": "none"}, "decomposition_in_the_gas": {"method": "Single points in Gaussian bases in our DFT code, on PBE0-D3(BJ) structures, for the single steps that a search with the learned potential OrbMol-v2 found likeliest. Saddles have transition-state theory's rates, and bonds that break without one a ceiling, from rejoining at every collision. The rates are for 10 Pa of the vapour in 100 Pa of N2, and are forward ones alone, so less is lost where the products rejoin. Surfaces, chains and routes of several steps aren't counted, and can be far faster. Against 5 measured rates of silanes' and aluminium alkyls' eliminations at high pressure, the rates were off by a mean factor of 18.1 in ωB97M-V, 19.8 in PBE0-D3(BJ) and 86.0 in r²SCAN-D4. As free-energy barriers, in ωB97M-V, 8 differences between them of over 0.2 eV (0.68 on average) were 29% off, and 100% had the right sign. So ωB97M-V missed our pass mark (tenfold, with differences under 50% off and 85% right in sign). No transition metal's rate was checked, nor the slowing at low pressure. These rates aren't in the simulation.", "Ru(EtCp)2": {"fastest_at_400_°C": "Ru(EtCp)2 → Ru(cyclo[C(CH2)CHCHCHCH])(EtCp) + CH3", "log10 of a ceiling on the calculated channels' forward rate per second at 200, 300 and 400 °C": {"ωB97M-V": [-18.3, -11.7, -7.0], "PBE0-D3(BJ)": [-16.8, -10.4, -5.9], "r²SCAN-D4": [-13.3, -7.5, -3.5], "ωB97M(2)": [-18.6, -11.9, -7.2], "CCSD(T)": [-17.8, -11.2, -6.6]}}, "H2": {"fastest_at_400_°C": "H2 → 2 H", "log10 of a ceiling on the calculated channels' forward rate per second at 200, 300 and 400 °C": {"ωB97M-V": [-39.8, -31.6, -25.8], "PBE0-D3(BJ)": [-38.0, -30.1, -24.5], "r²SCAN-D4": [-39.4, -31.3, -25.6], "ωB97M(2)": [-39.8, -31.6, -25.8], "CCSD(T)": [-40.2, -31.9, -26.1]}}}}, "simulated_growth": {"about": "Simulated every 25 °C. Growth is the metal's atoms a nm² in the last cycle, and counts from 0.15. It's unlimited, as in chemical vapour deposition, if it's over 30 or if a dose of the precursor by itself still deposits over a quarter as much after 200 to 1,900 s of it, on the shared steps, which lack any traps or routes that this cycle's add. That deposit may then still be changing, by tenfold or more. What one reactant deposits otherwise is named at about that share, and etching is a net loss of the metal. Such rates assume an endless supply of gas. Self-limited growth needn't be saturated, since the cycle may clear the residues that stop a reactant by itself. A window is where growth is self-limited, the metal's share of the deposit is within 9 at.% of the film's, the precursor doesn't go on depositing with its residues, and no foreign solid is named. One is named only if it's favoured at the end of every dose (in unlimited growth, of the precursor's), among the elements and the incomplete set of compounds, nearly all binary, that were calculated. The face also has to hold over one atom a nm² of each of its foreign elements, even if only in whole ligands, so a solid may be favoured within a window too. Of several, the one that gains most for each of its atoms is named, though another may be more stable. All four functionals put every checked deposition from a halide, a carbonyl or RuO4 too far uphill, by about half of its enthalpy's mean size, so a lack of growth, or etching, may be false even where they agree.", "doubt": "In the model all sites are alike, and each fragment and top has the best place that was found, so on this face every site can act as the step's edge, and the terraces have no paths of their own. As the precursor lands, a ligand already lets go of much of its hold on the metal, so its binding includes that, and its first barriers aren't those of the whole molecule. Whether a search finds such a form is partly chance, and can make similar precursors' binding differ by over 2 eV. The precursor's carbon has no sink in the model's main runs, so any that stays shuts the face, and limits the growth by assumption. A lack of deposition by the precursor alone, or a window's upper end, is therefore no sign that it's stable. In the other limit, if its carbon can also become graphite with no barrier, which may be too easy, the precursor alone first goes on depositing at 300 °C in rev-vdW-DF2. Only bare C atoms and chains become graphite, so any other fragments can jam the face, and delay that by over 100 K.", "rev-vdW-DF2": {"outcomes": {"50 to 150 °C": "no growth of Ru", "175 to 650 °C": "no growth of Ru, with solid C favoured"}, "°C": [100, 150, 200, 250, 300, 350, 400], "Ru in a cycle": [0, 0, 0, 0, 0.019, 0.057, 0.066], "Ru from the precursor alone, with no sink for its carbon": [0, 0, 0, 0, 0, 0, 0], "Ru from the precursor alone, if its residues can form solids, and its carbon graphite, with no barrier": [0, 0.015, 0, 0, 0.65, 3.2, 7.6], "C left in broken ligands by its first dose": [20, 21, 21, 21, 20, 20, 19], "at_400_°C_where_the_cycles_give_no_growth": {"left_on_each_nm2": {"C2*": 8.1, "CCHCHCC*": 0.1}, "most_limiting_step": "CH2CH* + H* → C2H4*, in the dose and purge of H2. Its barrier on the bare face is 0.59 eV. Made ten times faster both ways, it raises the growth a few cycles later from 0.066 to 0.15, the most of 20 tried that pile up no residue. Over the last 20 of 200 more cycles the mean growth is 0.15 with that haste, and 0.066 without."}}, "r²SCAN+rVV10": {"outcomes": {"50 to 225 °C": "no growth of Ru", "250 to 650 °C": "no growth of Ru, with solid C favoured"}, "°C": [100, 150, 200, 250, 300, 350, 400], "Ru in a cycle": [0, 0, 0, 0, 0.012, 0.092, 0.14], "Ru from the precursor alone, with no sink for its carbon": [0, 0, 0, 0, 0, 0, 0], "Ru from the precursor alone, if its residues can form solids, and its carbon graphite, with no barrier": [0, 0, 0.021, 0, 0, 0.41, 3.1], "C left in broken ligands by its first dose": [10, 20, 21, 21, 21, 20, 20], "at_400_°C_where_the_cycles_give_no_growth": {"left_on_each_nm2": {"C2*": 7.2, "CCHCHCC*": 0.21, "CHCHC*": 0.14}}}, "optB88-vdW": {"outcomes": {"50 to 150 °C": "no growth of Ru", "175 to 325 °C": "no growth of Ru, with solid C favoured", "350 to 450 °C": "self-limited growth, with solid C favoured", "475 to 625 °C": "no growth of Ru, with solid C favoured", "650 °C": "self-limited growth, with solid C favoured"}, "°C": [100, 150, 200, 250, 300, 350, 400], "Ru in a cycle": [0, 0.0061, 0, 0, 0.042, 0.16, 0.19], "Ru from the precursor alone, with no sink for its carbon": [0, 0, 0, 0, 0, 0, 0], "Ru from the precursor alone, if its residues can form solids, and its carbon graphite, with no barrier": [0, 0, 0, 0, 1.7, 3.0, 5.0], "C left in broken ligands by its first dose": [19, 21, 21, 21, 21, 20, 19], "at_325_°C_where_the_cycles_give_no_growth": {"left_on_each_nm2": {"C2*": 2.7, "CCHCHCC*": 1.7, "CHCHC*": 1.3}, "most_limiting_step": "CHCHC* → CHC* + CH*, in the dose and purge of H2. Its barrier on the bare face is 1.34 eV. Made ten times faster both ways, it raises the growth a few cycles later from 0.11 to 0.2, the most of 19 tried that pile up no residue. Over the last 20 of 200 more cycles the mean growth is 0.2 with that haste, and 0.11 without."}}, "RPBE": {"outcomes": {"50 to 250 °C": "no growth of Ru", "275 to 650 °C": "no growth of Ru, with solid C favoured"}, "°C": [100, 150, 200, 250, 300, 350, 400], "Ru in a cycle": [0.0063, 0.011, 0.019, 0.03, 0.045, 0.042, 0.028], "Ru from the precursor alone, with no sink for its carbon": [0.013, 0, 0, 0, 0, 0, 0], "Ru from the precursor alone, if its residues can form solids, and its carbon graphite, with no barrier": [0.013, 0.011, 0.019, 0.03, 0.045, 0.064, 0.088], "C left in broken ligands by its first dose": [0.27, 0.55, 0.74, 0.99, 1.3, 1.5, 1.7], "at_400_°C_where_the_cycles_give_no_growth": {"left_on_each_nm2": {"C2*": 5.7, "Ru*": 0.073}, "most_limiting_step": "CH2CH* + H* → C2H4*, in the dose and purge of H2. Its barrier on the bare face is 0.23 eV. Made ten times faster both ways, it raises the growth a few cycles later from 0.028 to 0.088, the most of 20 tried that pile up no residue. Over the last 20 of 200 more cycles the mean growth is 0.088 with that haste, and 0.028 without."}}, "rev-vdW-DF2, if every adsorbate crowds every other": {"50 to 75 °C": "no growth of Ru", "100 to 650 °C": "no growth of Ru, with solid C favoured"}}, "one_simulated_cycle": {"about": "Cycle 15 of rev-vdW-DF2's simulation at 400 °C, on each nm². Only the largest amounts are given.", "doses": [{"dose": "Ru(EtCp)2", "gases_given_off_less_taken_up": {"H2(g)": 0.51, "Ru(EtCp)2(g)": -0.066}, "left_after_its_purge": {"C2*": 8.3, "CCHCHCC*": 0.19}}, {"dose": "H2", "gases_given_off_less_taken_up": {"H2(g)": -0.89, "C2H4(g)": 0.44, "CH4(g)": 0.051}, "left_after_its_purge": {"C2*": 8.1, "CCHCHCC*": 0.1}}]}, "simulated_window_up_to_400_°C": {"rev-vdW-DF2": "none", "r²SCAN+rVV10": "none", "optB88-vdW": "none", "RPBE": "none", "agreement": "No functional has one.", "rev-vdW-DF2, if every adsorbate crowds every other": "none", "self-limited growth, without the window's other conditions": {"rev-vdW-DF2": "none", "r²SCAN+rVV10": "none", "optB88-vdW": "350 to 400 °C", "RPBE": "none"}}}